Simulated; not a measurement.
{"material": "amorphous SiO₂/largely crystalline HfO₂ with an oxide layer of 50% Eu and 50% Nb", "family": "dipole layers between amorphous silica and largely crystalline hafnia", "design": {"dopant": "Eu", "codopant": "Nb", "share": 50}, "added_cations_1e14_per_cm2": {"Eu": 3.63, "Nb": 3.63}, "method": "Learned potentials made this structure. NEP89 quenched the two films, and PET-MAD relaxed them, and then, with every mass set to 25 u, melted the middle of the stack at 5000 K, held it at 3200 K for 4.5 ps, cooled it to 1400 K in 9 ps and then to 100 K, and relaxed it. r²SCAN in VASP at 420 eV (PAW, Γ point, dipole correction) then relaxed it for up to 12 steps, towards 0.12 eV/Å. Atoms tagged 0 stayed where the potentials put them, and those tagged 2 moved as one body. A threshold shift is the vacuum step of a blank, which is the same stack with a layer of HfO₂, less this stack's. The learned potential is poor for open 4f shells, so it melted Y in place of Eu, and only the DFT relaxation tells the two apart. There Eu is trivalent, with its 4f electrons held in the core, so their levels are left out of the gap. Our DFT code has no PAW file of Eu, Gd or Yb with 4f in the core, so VASP calculated these cells. The undoped ones are our DFT code's.", "check_against_measurements": "This method missed its check: for six elements, differences between mean shifts were 0.32 V off, where 0.25 was allowed and predicting no change gives 0.44. That supports a large change's direction, and not its size. The other quantities are unchecked. No measured shift was compared for Eu. No measured shift was compared for Nb.", "limits": "There is no silicon channel, gate metal or fixed charge, and the layer was put at the interface by hand. The potentials have no explicit long-range electrostatics. PET-MAD's energies favour large dipoles more than r²SCAN's do, so it probably exaggerates differences between layers. The slab's free faces can set its gap. The melt's height is fixed by an assumed volume for each oxide, which the added thickness mostly repeats.", "note": "This is one small glass. Its step scatters from glass to glass by 0.6 to 1.2 V, depending on the layer, so only the mean of many is a prediction. A state's shares are of its weight inside VASP's PAW spheres, and another division would give other shares.", "zero_of_the_shifts": "The blank only adds HfO₂ to HfO₂, which should shift nothing, yet its vacuum step lies 0.26 ± 0.05 V from that of the stack with no layer, for an unknown cause. So the zero of these shifts is unsure by about that much, and those from the blank were mostly more negative than the measured ones. This layer's mean shift is negative from the blank and positive from the stack with no layer, so the calculation doesn't show which way it moves a threshold.", "threshold_shift_of_all_cells_V": {"mean": -0.213, "standard_error": 0.067, "cells": 127, "mean_from_the_stack_with_no_layer": 0.052}, "r2SCAN": {"vacuum_step_hafnia_less_silica_eV": -1.154, "slab_gap_eV": 3.357, "highest_filled_state_shares": {"O": 0.94, "Si": 0.01, "Hf": 0.01, "Eu": 0.01, "Nb": 0.03}, "lowest_empty_state_shares": {"O": 0.14, "Si": 0.0, "Hf": 0.01, "Eu": 0.02, "Nb": 0.83}, "threshold_shift_V": 0.203, "largest_force_left_eV_per_angstrom": 0.197, "dopants": {"Eu": {"effective_coordination_number": 5.45, "oxygen_bond_angstrom": 2.327, "share_of_its_oxygens_on_Si": 0.21, "share_of_its_oxygens_on_Hf": 0.68}, "Nb": {"effective_coordination_number": 4.6, "oxygen_bond_angstrom": 1.938, "share_of_its_oxygens_on_Si": 0.38, "share_of_its_oxygens_on_Hf": 0.25}}, "Si_O_Si_bridges": 42, "oxygens_on_one_Si": 11, "O_O_bonds": 0}, "structure_from_the_learned_potentials": {"cell_angstrom": [10.5, 10.5, 29.0], "elements": "O O O O Si O O Si O O O Si O O Si O O Si O O O O O O O O O O Si O Si O Si O O Si O Si O O O O Si O Si O O Si O O Si Si Si O O Si O O O O O Si Si O Si Si O Si Si Si O O O O O O O O O O Hf Hf Hf Hf Hf O Hf O O Hf Hf O O O O O O O O Hf O O O Hf Hf O Hf O O Hf Hf O Hf O O Hf O O O O O O Hf O O Hf Hf Hf O O Hf Hf Hf O Hf O O O O O O O O O Eu O O O O Eu O Eu Nb O O Eu Nb O O O O Nb O Nb O O O O", "tags": "010000101011000010001100101101100111011101101010101010001111111000110110212121212221211122121222221122121221111222212111122112112111222211111221111111111111111111111111", "positions_angstrom": [[1.927, 1.31, 7.452], [6.292, 7.176, 16.246], [3.949, 4.829, 5.68], [0.362, 1.265, 5.331], [1.901, 1.433, 5.819], [4.692, 8.739, 5.196], [7.342, 5.609, 12.625], [2.369, 4.428, 5.81], [1.802, 0.943, 11.625], [0.579, 6.617, 7.254], [1.374, 7.227, 13.708], [6.171, 5.328, 11.589], [9.398, 4.539, 7.031], [5.057, 4.369, 7.881], [8.849, 8.543, 5.876], [2.846, 0.21, 5.304], [0.758, 8.978, 11.824], [0.757, 1.27, 8.568], [10.086, 7.746, 5.155], [2.122, 8.178, 5.675], [9.728, 0.518, 11.613], [9.615, 5.387, 11.666], [7.41, 8.107, 5.243], [7.438, 3.297, 8.257], [5.445, 2.733, 9.842], [5.612, 6.641, 6.49], [4.618, 8.014, 9.446], [3.199, 8.168, 11.838], [5.364, 5.053, 6.45], [1.079, 3.344, 12.41], [4.673, 2.715, 11.253], [6.166, 9.104, 7.314], [8.04, 3.655, 6.78], [3.164, 3.158, 10.96], [0.139, 5.015, 9.343], [8.632, 8.229, 9.028], [9.86, 1.13, 7.763], [0.635, 10.41, 11.143], [4.798, 1.201, 11.758], [0.933, 2.451, 9.694], [2.357, 2.89, 5.257], [7.483, 8.914, 9.734], [7.747, 6.882, 16.917], [6.804, 4.389, 5.969], [1.699, 2.502, 11.163], [1.598, 4.3, 7.266], [5.531, 9.175, 11.655], [5.981, 8.136, 6.007], [7.225, 0.746, 11.239], [1.528, 5.65, 5.056], [5.771, 0.112, 10.95], [9.491, 1.085, 6.176], [6.14, 3.882, 8.999], [8.904, 10.156, 5.724], [3.611, 9.394, 7.502], [0.962, 7.053, 5.737], [5.473, 3.881, 12.183], [1.36, 6.554, 11.113], [9.686, 7.348, 9.809], [0.735, 10.394, 9.497], [6.616, 5.032, 10.048], [8.392, 1.083, 12.306], [4.611, 7.968, 11.091], [8.875, 8.168, 7.45], [4.966, 9.235, 8.393], [0.256, 5.11, 7.769], [5.1, 6.5, 11.55], [10.455, 6.097, 10.518], [3.306, 9.262, 5.903], [1.7, 7.713, 12.222], [5.265, 0.007, 9.385], [8.444, 2.309, 5.956], [2.481, 6.563, 23.882], [2.471, 0.204, 20.259], [2.477, 1.314, 23.885], [1.625, 1.908, 15.051], [5.979, 9.003, 23.941], [2.029, 4.702, 15.806], [4.226, 1.353, 21.931], [5.497, 4.44, 16.396], [9.48, 5.192, 22.411], [4.229, 2.607, 23.515], [0.73, 7.855, 23.513], [0.538, 1.07, 16.571], [7.728, 7.856, 23.512], [4.131, 2.92, 18.105], [0.68, 6.783, 19.736], [9.614, 10.145, 16.515], [7.728, 1.356, 21.93], [0.729, 2.605, 23.514], [0.698, 1.685, 19.893], [2.48, 9.004, 23.944], [0.725, 8.21, 18.133], [0.731, 4.077, 22.125], [0.725, 1.355, 21.929], [2.48, 3.755, 23.942], [9.478, 6.56, 23.883], [7.726, 6.606, 21.928], [2.442, 2.817, 20.072], [2.459, 9.424, 18.536], [5.977, 6.562, 23.883], [9.479, 3.751, 23.936], [4.208, 0.294, 18.428], [2.482, 10.442, 22.416], [9.502, 9.489, 18.543], [5.979, 1.314, 23.885], [5.979, 5.192, 22.412], [3.019, 7.29, 16.095], [4.703, 5.711, 14.436], [7.794, 6.784, 19.871], [4.167, 1.655, 19.892], [7.729, 9.329, 22.125], [5.979, 10.442, 22.415], [9.48, 9.0, 23.936], [5.98, 3.754, 23.94], [7.705, 1.648, 19.797], [4.227, 6.604, 21.926], [2.311, 10.342, 16.639], [6.076, 7.954, 19.921], [1.051, 2.718, 17.949], [5.957, 5.415, 20.178], [4.229, 4.077, 22.125], [4.229, 7.854, 23.513], [5.904, 10.265, 16.57], [10.302, 4.628, 14.313], [7.73, 2.607, 23.513], [5.944, 9.544, 18.499], [5.874, 4.123, 18.499], [4.229, 9.327, 22.126], [2.5, 5.414, 20.194], [2.43, 4.196, 18.51], [4.236, 6.913, 19.796], [9.481, 10.442, 22.413], [0.733, 9.328, 22.126], [2.48, 5.192, 22.412], [7.729, 4.078, 22.124], [5.972, 0.219, 20.245], [9.454, 7.997, 19.977], [5.895, 2.753, 20.051], [9.454, 0.23, 20.299], [9.435, 5.496, 20.236], [9.48, 1.31, 23.886], [0.728, 6.603, 21.928], [0.659, 0.255, 18.492], [9.453, 3.942, 17.816], [7.845, 8.148, 17.993], [7.42, 2.92, 18.072], [7.435, 3.932, 14.463], [7.769, 0.208, 18.38], [0.864, 6.632, 15.68], [4.241, 8.318, 18.259], [4.132, 0.994, 16.356], [4.541, 6.338, 16.146], [3.58, 3.412, 13.941], [8.629, 2.751, 12.311], [7.743, 0.939, 15.882], [8.878, 4.41, 13.102], [0.787, 5.435, 18.17], [9.11, 6.552, 16.184], [9.472, 2.332, 16.336], [4.134, 5.598, 18.14], [1.789, 3.57, 14.277], [7.535, 5.638, 18.055], [5.582, 3.848, 14.558], [9.48, 2.73, 19.705], [5.605, 2.081, 15.116], [2.445, 7.921, 20.008], [8.128, 0.65, 13.814]]}, "structure_after_r2SCAN": {"cell_angstrom": [10.5, 10.5, 29.0], "elements": "O O O O Si O O Si O O O Si O O Si O O Si O O O O O O O O O O Si O Si O Si O O Si O Si O O O O Si O Si O O Si O O Si Si Si O O Si O O O O O Si Si O Si Si O Si Si Si O O O O O O O O O O Hf Hf Hf Hf Hf O Hf O O Hf Hf O O O O O O O O Hf O O O Hf Hf O Hf O O Hf Hf O Hf O O Hf O O O O O O Hf O O Hf Hf Hf O O Hf Hf Hf O Hf O O O O O O O O O Eu O O O O Eu O Eu Nb O O Eu Nb O O O O Nb O Nb O O O O", "tags": "010000101011000010001100101101100111011101101010101010001111111000110110212121212221211122121222221122121221111222212111122112112111222211111221111111111111111111111111", "positions_angstrom": [[1.927, 1.31, 7.452], [5.681, 6.889, 15.9], [3.949, 4.829, 5.68], [0.362, 1.265, 5.331], [1.901, 1.433, 5.819], [4.692, 8.739, 5.196], [7.274, 5.593, 12.582], [2.369, 4.428, 5.81], [1.722, 1.028, 11.652], [0.579, 6.617, 7.254], [1.097, 7.109, 13.546], [6.101, 5.333, 11.549], [9.398, 4.539, 7.031], [5.057, 4.369, 7.881], [8.849, 8.543, 5.876], [2.846, 0.21, 5.304], [0.752, 9.041, 11.82], [0.757, 1.27, 8.568], [10.086, 7.746, 5.155], [2.122, 8.178, 5.675], [9.675, 0.535, 11.354], [9.613, 5.371, 11.733], [7.41, 8.107, 5.243], [7.438, 3.297, 8.257], [5.397, 2.708, 9.778], [5.612, 6.641, 6.49], [4.573, 8.035, 9.458], [3.145, 8.128, 11.888], [5.364, 5.053, 6.45], [0.997, 3.467, 12.296], [4.592, 2.707, 11.158], [6.166, 9.104, 7.314], [8.04, 3.655, 6.78], [3.098, 3.185, 10.872], [0.067, 4.999, 9.338], [8.532, 8.2, 9.01], [9.86, 1.13, 7.763], [0.638, 10.44, 11.09], [4.729, 1.214, 11.717], [0.864, 2.476, 9.66], [2.357, 2.89, 5.257], [7.359, 8.882, 9.684], [7.159, 6.654, 16.515], [6.804, 4.389, 5.969], [1.63, 2.561, 11.106], [1.598, 4.3, 7.266], [5.453, 9.223, 11.644], [5.981, 8.136, 6.007], [7.152, 0.818, 11.032], [1.528, 5.65, 5.056], [5.703, 0.137, 10.892], [9.491, 1.085, 6.176], [6.13, 3.862, 8.979], [8.904, 10.156, 5.724], [3.611, 9.394, 7.502], [0.962, 7.053, 5.737], [5.371, 3.876, 12.088], [1.294, 6.636, 10.951], [9.504, 7.28, 9.838], [0.857, 10.393, 9.466], [6.575, 5.019, 10.029], [8.346, 1.045, 12.092], [4.548, 7.988, 11.098], [8.875, 8.168, 7.45], [4.966, 9.235, 8.393], [0.256, 5.11, 7.769], [5.072, 6.531, 11.533], [10.366, 6.075, 10.515], [3.306, 9.262, 5.903], [1.604, 7.696, 12.158], [5.184, 0.036, 9.347], [8.444, 2.309, 5.956], [1.92, 6.347, 23.429], [1.95, -0.01, 19.818], [1.916, 1.098, 23.432], [1.182, 1.794, 14.796], [5.418, 8.787, 23.487], [2.076, 4.579, 15.773], [3.665, 1.137, 21.477], [5.085, 4.198, 16.114], [8.918, 4.976, 21.957], [3.668, 2.39, 23.062], [0.169, 7.639, 23.059], [0.042, 0.788, 16.183], [7.167, 7.64, 23.059], [3.633, 2.749, 17.736], [0.144, 6.55, 19.31], [9.172, 9.809, 16.129], [7.167, 1.14, 21.477], [0.168, 2.389, 23.06], [0.182, 1.494, 19.456], [1.918, 8.788, 23.491], [0.189, 7.966, 17.678], [0.169, 3.861, 21.671], [0.164, 1.138, 21.475], [1.918, 3.538, 23.489], [8.916, 6.344, 23.429], [7.165, 6.389, 21.474], [1.91, 2.596, 19.637], [1.933, 9.222, 18.118], [5.416, 6.346, 23.429], [8.918, 3.535, 23.482], [3.659, 0.118, 17.933], [1.92, 10.226, 21.962], [8.958, 9.258, 18.138], [5.418, 1.097, 23.432], [5.418, 4.976, 21.958], [2.548, 7.233, 15.782], [4.216, 5.386, 14.062], [7.258, 6.573, 19.444], [3.631, 1.438, 19.439], [7.167, 9.112, 21.671], [5.418, 10.226, 21.962], [8.918, 8.784, 23.483], [5.418, 3.538, 23.486], [7.177, 1.415, 19.362], [3.666, 6.387, 21.472], [1.766, 10.076, 16.21], [5.549, 7.732, 19.48], [0.558, 2.5, 17.511], [5.437, 5.212, 19.797], [3.668, 3.86, 21.672], [3.667, 7.638, 23.059], [5.336, 9.928, 16.128], [10.174, 4.497, 14.433], [7.168, 2.39, 23.06], [5.381, 9.318, 18.069], [5.361, 3.9, 18.178], [3.668, 9.11, 21.673], [1.919, 5.203, 19.758], [1.926, 3.988, 18.055], [3.691, 6.724, 19.397], [8.919, 10.226, 21.96], [0.172, 9.112, 21.673], [1.918, 4.975, 21.959], [7.167, 3.862, 21.67], [5.404, -0.006, 19.794], [8.926, 7.769, 19.539], [5.363, 2.518, 19.679], [8.887, 0.003, 19.864], [8.897, 5.278, 19.801], [8.918, 1.094, 23.432], [0.167, 6.387, 21.475], [0.12, 0.027, 18.095], [8.912, 3.733, 17.322], [7.303, 7.928, 17.573], [6.879, 2.686, 17.704], [7.27, 3.853, 14.386], [7.229, -0.032, 17.942], [0.344, 6.622, 15.563], [3.686, 8.146, 17.927], [3.628, 0.761, 15.772], [3.902, 6.047, 15.783], [3.378, 2.969, 13.854], [8.584, 2.705, 12.258], [7.273, 0.576, 15.515], [8.747, 4.354, 13.12], [0.272, 5.253, 17.701], [8.51, 6.37, 15.727], [8.973, 2.003, 15.965], [3.65, 5.395, 17.816], [1.613, 3.475, 14.187], [7.009, 5.421, 17.666], [5.365, 3.635, 14.342], [8.957, 2.485, 19.254], [5.452, 1.82, 14.782], [1.869, 7.711, 19.57], [8.055, 0.411, 13.506]]}, "run_times": ["melt and quench of 2 cells with the learned potential PET-MAD, 64 runs (168 atoms): 2,501 to 6,194 s each on 4 vCPUs (AMD EPYC, Intel Xeon).", "r²SCAN relaxation in VASP, 128 runs (168 atoms): 1,434 to 18,487 s each on 16 vCPUs (AMD EPYC, Intel Xeon).", "HSE06 single point in VASP, 4 runs (168 atoms): 1,682 to 2,807 s each on 16 vCPUs (AMD EPYC, Intel Xeon)."]}